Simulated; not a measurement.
{"material": "amorphous SiO₂/largely crystalline HfO₂ with an oxide layer of 75% Sn and 25% Tc", "family": "dipole layers between amorphous silica and largely crystalline hafnia", "design": {"dopant": "Tc", "codopant": "Sn", "share": 75}, "added_cations_1e14_per_cm2": {"Sn": 5.44, "Tc": 1.81}, "method": "Learned potentials made this structure. NEP89 quenched the two films, and PET-MAD relaxed them, and then, with every mass set to 25 u, melted the middle of the stack at 5000 K, held it at 3200 K for 4.5 ps, cooled it to 1400 K in 9 ps and then to 100 K, and relaxed it. r²SCAN at 500 eV (PAW, Γ point, dipole correction) then relaxed it for up to 12 steps, towards 0.12 eV/Å. Atoms tagged 0 stayed where the potentials put them, and those tagged 2 moved as one body. The undoped stacks' and crystalline oxides' values were calculated beforehand in the DFT code, with the same PAW files. A threshold shift is the vacuum step of a blank, which is the same stack with a layer of HfO₂, less this stack's. In trials with Tc alone, no chain of bonds joined the silica to the hafnia in 8 of 11 cells. The shift of such a cell is that of two separate faces with the oxide between them, and not of a bonded gate stack.", "check_against_measurements": "This method missed its check: for six elements, differences between mean shifts were 0.32 V off, where 0.25 was allowed and predicting no change gives 0.44. That supports a large change's direction, and not its size. The other quantities are unchecked. No measured shift was compared for Sn. No measured shift was compared for Tc.", "limits": "There is no silicon channel, gate metal or fixed charge, and the layer was put at the interface by hand. The potentials have no explicit long-range electrostatics. PET-MAD's energies favour large dipoles more than r²SCAN's do, so it probably exaggerates differences between layers. The slab's free faces can set its gap. The melt's height is fixed by an assumed volume for each oxide, which the added thickness mostly repeats.", "note": "This is one small glass. Its step scatters from glass to glass by 0.6 to 1.2 V, depending on the layer, so only the mean of many is a prediction. A state's shares are as the DFT code divides it among the atoms, and another division would give other shares.", "zero_of_the_shifts": "The blank only adds HfO₂ to HfO₂, which should shift nothing, yet its vacuum step lies 0.26 ± 0.05 V from that of the stack with no layer, for an unknown cause. So the zero of these shifts is unsure by about that much, and those from the blank were mostly more negative than the measured ones.", "threshold_shift_of_all_cells_V": {"mean": 0.016, "standard_error": 0.079, "cells": 110, "mean_from_the_stack_with_no_layer": 0.303}, "r2SCAN": {"vacuum_step_hafnia_less_silica_eV": -1.958, "slab_gap_eV": 0.54, "highest_filled_state_shares": {"Si": 0.0, "O": 0.94, "Hf": 0.05, "Sn": 0.01, "Tc": 0.0}, "lowest_empty_state_shares": {"Si": 0.01, "O": 0.47, "Hf": 0.02, "Sn": 0.01, "Tc": 0.49}, "threshold_shift_V": -0.017, "largest_force_left_eV_per_angstrom": 0.052, "dopants": {"Sn": {"effective_coordination_number": 5.09, "oxygen_bond_angstrom": 2.033, "share_of_its_oxygens_on_Si": 0.38, "share_of_its_oxygens_on_Hf": 0.58}, "Tc": {"effective_coordination_number": 4.12, "oxygen_bond_angstrom": 1.741, "share_of_its_oxygens_on_Si": 0.22, "share_of_its_oxygens_on_Hf": 0.56}}, "Si_O_Si_bridges": 40, "oxygens_on_one_Si": 16, "O_O_bonds": 0}, "structure_from_the_learned_potentials": {"cell_angstrom": [10.5, 10.5, 30.0], "elements": "Si Si O O O Si O Si Si O O Si O O Si O O O O O O Si O O Si Si Si Si O O O Si O O O O Si O Si O O O O O Si O O O Si O O Si O Si O O Si O O O Si O Si O O O O O Si O Si O O O O Hf O Hf O Hf O O Hf O Hf Hf O O Hf O O O Hf O Hf O Hf O O O Hf O Hf O Hf Hf O Hf O O O O O O O O O O O O Hf O O O O Hf Hf O O Hf O O O Hf Hf Hf O Hf O O Hf O O O Sn O O O Tc Sn Sn O O O Tc O O O Sn O O O Sn O Sn O O O O O O", "tags": "011011000100011110110110101111011001110111111100100100111010000011000100212111112222122221121212211111221112212111212121221212121222212221112211111111111111111111111111111", "positions_angstrom": [[5.265, 9.789, 6.212], [7.65, 5.691, 9.281], [1.904, 5.617, 13.646], [4.364, 3.748, 6.617], [8.686, 5.096, 10.408], [2.055, 5.648, 12.04], [2.082, 4.79, 7.268], [4.171, 7.804, 8.226], [0.012, 1.104, 6.939], [5.39, 0.342, 10.724], [4.382, 6.175, 7.945], [0.307, 8.926, 5.948], [2.952, 1.602, 7.422], [0.616, 0.754, 12.662], [9.138, 8.79, 11.276], [9.234, 2.18, 13.639], [6.474, 5.854, 12.732], [5.263, 8.869, 7.59], [10.335, 3.129, 11.403], [8.611, 10.318, 11.246], [6.665, 4.502, 8.738], [3.888, 8.192, 11.354], [1.789, 2.93, 9.157], [0.81, 10.486, 6.051], [0.645, 9.759, 13.271], [8.231, 9.89, 6.185], [0.329, 0.631, 17.761], [6.677, 7.084, 11.72], [2.873, 7.024, 11.767], [1.928, 9.193, 14.004], [0.596, 0.721, 8.438], [7.752, 2.117, 14.262], [1.25, 2.992, 13.763], [3.448, 6.298, 5.577], [4.139, 8.991, 5.286], [8.054, 7.877, 12.055], [3.845, 0.532, 11.15], [7.507, 2.37, 10.025], [2.056, 1.378, 8.756], [3.377, 9.65, 11.852], [9.371, 8.246, 9.77], [10.029, 9.562, 14.63], [6.706, 6.686, 10.144], [4.419, 3.955, 13.513], [10.199, 4.489, 10.435], [3.654, 1.88, 12.026], [1.498, 8.148, 5.157], [10.365, 4.466, 8.744], [0.142, 2.324, 12.838], [6.758, 9.815, 5.526], [2.825, 8.132, 7.367], [6.201, 3.222, 9.593], [8.307, 6.558, 8.037], [2.994, 7.885, 5.76], [3.954, 8.149, 9.745], [2.875, 0.589, 9.854], [4.118, 3.444, 11.985], [8.932, 0.849, 6.576], [0.021, 8.781, 12.133], [9.318, 9.075, 5.259], [3.603, 5.219, 6.837], [0.397, 2.699, 6.829], [4.455, 2.186, 7.224], [5.073, 0.924, 6.387], [5.356, 3.574, 10.937], [0.69, 5.583, 11.137], [5.297, 2.321, 8.623], [10.45, 8.149, 7.366], [1.056, 3.74, 7.938], [5.41, 8.069, 11.866], [9.045, 8.014, 8.196], [8.076, 9.159, 7.618], [2.086, 5.718, 24.783], [5.549, 1.552, 17.513], [9.082, 5.718, 24.78], [9.532, 8.598, 19.526], [5.452, 4.707, 21.154], [4.787, 5.994, 17.305], [7.927, 9.776, 19.115], [7.398, 0.431, 20.666], [9.075, 2.908, 24.839], [2.081, 0.467, 24.789], [0.333, 1.759, 24.417], [0.337, 0.506, 22.834], [7.316, 0.38, 17.327], [9.089, 9.597, 23.32], [9.087, 0.469, 24.791], [0.332, 3.232, 23.031], [3.834, 7.008, 24.416], [5.928, 6.616, 19.166], [5.762, 9.639, 20.93], [5.584, 8.158, 24.843], [7.211, 5.71, 20.609], [5.58, 0.467, 24.776], [3.289, 8.644, 15.41], [7.342, 0.5, 22.833], [2.085, 4.345, 23.312], [9.069, 4.537, 21.159], [6.119, 9.332, 17.536], [2.058, 5.01, 21.173], [3.8, 5.806, 20.624], [2.107, 9.979, 21.256], [9.079, 4.343, 23.314], [7.32, 5.754, 22.834], [0.233, 5.823, 20.699], [5.679, 2.821, 19.055], [2.891, 2.772, 16.48], [5.577, 4.347, 23.316], [2.086, 2.91, 24.84], [0.308, 4.446, 19.235], [2.084, 8.16, 24.842], [3.78, 10.315, 18.946], [3.782, 7.67, 20.275], [0.665, 7.44, 19.765], [7.338, 8.478, 23.031], [2.011, 2.031, 20.962], [5.579, 5.716, 24.794], [9.206, 9.717, 21.238], [3.822, 0.498, 22.828], [3.565, 5.004, 18.691], [5.585, 9.589, 23.312], [5.577, 2.908, 24.84], [0.35, 10.156, 19.108], [3.835, 8.474, 23.023], [7.346, 4.147, 19.437], [3.829, 1.758, 24.41], [0.543, 0.768, 20.834], [3.831, 3.222, 23.015], [1.358, 7.882, 16.258], [7.333, 7.007, 24.418], [0.337, 8.478, 23.021], [0.338, 5.755, 22.829], [7.327, 3.228, 23.021], [3.603, 0.867, 20.708], [0.337, 7.011, 24.412], [2.086, 9.596, 23.314], [3.838, 5.751, 22.832], [9.16, 3.19, 19.433], [6.278, 5.934, 15.779], [7.548, 3.733, 14.826], [7.33, 1.761, 24.412], [9.089, 8.158, 24.843], [3.76, 5.298, 15.721], [9.223, 1.79, 20.82], [3.592, 0.985, 17.193], [4.43, 7.579, 14.31], [1.094, 4.651, 16.644], [9.349, 8.26, 17.234], [7.588, 4.478, 16.489], [7.107, 0.997, 11.334], [2.161, 4.185, 15.047], [4.103, 10.342, 15.688], [3.976, 7.777, 17.302], [0.46, 2.095, 18.557], [10.247, 8.172, 15.758], [8.559, 3.23, 17.249], [9.405, 0.47, 17.089], [1.652, 0.31, 16.924], [1.96, 3.659, 18.157], [2.939, 4.409, 11.456], [7.485, 1.724, 18.987], [9.738, 6.847, 14.897], [5.012, 8.677, 19.064], [6.732, 1.857, 13.036], [5.108, 5.745, 14.151], [8.494, 5.772, 16.999], [5.564, 1.729, 20.724], [8.728, 6.974, 20.397], [7.436, 1.11, 15.441], [6.045, 4.166, 17.385], [3.54, 2.379, 18.968]]}, "structure_after_r2SCAN": {"cell_angstrom": [10.5, 10.5, 30.0], "elements": "Si Si O O O Si O Si Si O O Si O O Si O O O O O O Si O O Si Si Si Si O O O Si O O O O Si O Si O O O O O Si O O O Si O O Si O Si O O Si O O O Si O Si O O O O O Si O Si O O O O Hf O Hf O Hf O O Hf O Hf Hf O O Hf O O O Hf O Hf O Hf O O O Hf O Hf O Hf Hf O Hf O O O O O O O O O O O O Hf O O O O Hf Hf O O Hf O O O Hf Hf Hf O Hf O O Hf O O O Sn O O O Tc Sn Sn O O O Tc O O O Sn O O O Sn O Sn O O O O O O", "tags": "011011000100011110110110101111011001110111111100100100111010000011000100212111112222122221121212211111221112212111212121221212121222212221112211111111111111111111111111111", "positions_angstrom": [[5.265, 9.789, 6.212], [7.622, 5.711, 9.263], [1.777, 5.642, 13.554], [4.364, 3.748, 6.617], [8.655, 5.14, 10.398], [2.016, 5.667, 11.96], [2.082, 4.79, 7.268], [4.171, 7.804, 8.226], [0.012, 1.104, 6.939], [5.344, 0.302, 10.677], [4.382, 6.175, 7.945], [0.307, 8.926, 5.948], [2.952, 1.602, 7.422], [0.471, 0.8, 12.564], [9.088, 8.758, 11.262], [9.151, 2.274, 13.594], [6.341, 5.867, 12.682], [5.263, 8.869, 7.59], [10.293, 3.2, 11.371], [8.525, 10.272, 11.266], [6.665, 4.502, 8.738], [3.888, 8.216, 11.34], [1.791, 2.928, 9.154], [0.81, 10.486, 6.051], [0.541, 9.822, 13.19], [8.231, 9.89, 6.185], [0.175, 0.728, 17.611], [6.637, 7.093, 11.683], [2.938, 6.994, 11.763], [1.829, 9.325, 13.945], [0.596, 0.721, 8.438], [7.643, 2.204, 14.137], [1.2, 2.968, 13.718], [3.448, 6.298, 5.577], [4.139, 8.991, 5.286], [8.044, 7.809, 12.054], [3.814, 0.527, 11.142], [7.486, 2.384, 10.028], [2.056, 1.378, 8.756], [3.348, 9.652, 11.859], [9.349, 8.236, 9.766], [9.91, 9.602, 14.534], [6.66, 6.71, 10.106], [4.318, 4.002, 13.472], [10.166, 4.544, 10.402], [3.642, 1.884, 12.008], [1.498, 8.148, 5.157], [10.365, 4.466, 8.744], [0.058, 2.378, 12.782], [6.758, 9.815, 5.526], [2.825, 8.132, 7.367], [6.181, 3.237, 9.59], [8.307, 6.558, 8.037], [2.994, 7.885, 5.76], [3.927, 8.17, 9.736], [2.843, 0.577, 9.861], [4.064, 3.456, 11.944], [8.932, 0.849, 6.576], [-0.016, 8.778, 12.09], [9.318, 9.075, 5.259], [3.603, 5.219, 6.837], [0.397, 2.699, 6.829], [4.455, 2.186, 7.224], [5.073, 0.924, 6.387], [5.304, 3.61, 10.907], [0.666, 5.661, 11.052], [5.297, 2.321, 8.623], [10.45, 8.149, 7.366], [1.056, 3.74, 7.938], [5.42, 8.136, 11.839], [9.045, 8.014, 8.196], [8.076, 9.159, 7.618], [1.923, 5.841, 24.634], [5.399, 1.647, 17.398], [8.919, 5.841, 24.63], [9.367, 8.698, 19.363], [5.288, 4.806, 21.0], [4.622, 6.106, 17.215], [7.756, 9.88, 18.978], [7.242, 0.539, 20.526], [8.912, 3.032, 24.69], [1.918, 0.59, 24.64], [0.17, 1.882, 24.268], [0.174, 0.629, 22.684], [7.146, 0.472, 17.2], [8.925, 9.72, 23.17], [8.924, 0.592, 24.641], [0.169, 3.355, 22.881], [3.671, 7.131, 24.266], [5.74, 6.7, 19.038], [5.603, 9.746, 20.797], [5.42, 8.281, 24.693], [7.053, 5.806, 20.475], [5.416, 0.59, 24.626], [3.166, 8.756, 15.339], [7.178, 0.624, 22.683], [1.922, 4.468, 23.162], [8.901, 4.652, 21.008], [5.952, 9.414, 17.41], [1.892, 5.128, 21.022], [3.638, 5.922, 20.491], [1.953, 10.105, 21.098], [8.916, 4.466, 23.164], [7.157, 5.877, 22.684], [0.067, 5.938, 20.55], [5.537, 2.94, 18.927], [2.767, 2.878, 16.377], [5.414, 4.47, 23.166], [1.923, 3.033, 24.69], [0.139, 4.55, 19.092], [1.921, 8.283, 24.692], [3.624, 10.446, 18.819], [3.619, 7.784, 20.16], [0.5, 7.546, 19.606], [7.175, 8.601, 22.881], [1.828, 2.15, 20.789], [5.416, 5.839, 24.644], [9.062, 9.817, 21.082], [3.659, 0.622, 22.678], [3.364, 5.139, 18.556], [5.421, 9.712, 23.163], [5.413, 3.031, 24.69], [0.194, 10.253, 18.954], [3.672, 8.597, 22.873], [7.193, 4.257, 19.292], [3.666, 1.881, 24.26], [0.378, 0.864, 20.684], [3.668, 3.345, 22.865], [1.212, 7.949, 16.127], [7.17, 7.13, 24.268], [0.174, 8.601, 22.871], [0.175, 5.878, 22.679], [7.163, 3.351, 22.871], [3.439, 1.005, 20.573], [0.174, 7.134, 24.262], [1.922, 9.719, 23.164], [3.675, 5.874, 22.682], [8.993, 3.287, 19.301], [6.139, 6.031, 15.664], [7.409, 3.834, 14.655], [7.166, 1.884, 24.262], [8.926, 8.281, 24.693], [3.605, 5.41, 15.621], [9.061, 1.902, 20.687], [3.451, 1.099, 17.065], [4.314, 7.692, 14.238], [0.927, 4.713, 16.509], [9.166, 8.308, 17.1], [7.387, 4.582, 16.3], [7.046, 0.971, 11.266], [2.047, 4.238, 14.954], [3.986, 10.455, 15.575], [3.803, 7.889, 17.206], [0.279, 2.201, 18.394], [10.095, 8.197, 15.642], [8.29, 3.331, 17.116], [9.248, 0.544, 16.952], [1.513, 0.417, 16.791], [1.797, 3.765, 18.039], [2.864, 4.393, 11.404], [7.338, 1.825, 18.857], [9.614, 6.879, 14.756], [4.839, 8.796, 18.95], [6.645, 1.906, 12.916], [4.918, 5.843, 14.041], [8.384, 5.829, 16.766], [5.418, 1.827, 20.585], [8.551, 7.081, 20.226], [7.294, 1.241, 15.337], [5.839, 4.268, 17.252], [3.405, 2.517, 18.851]]}, "run_times": ["melt and quench of 2 cells with the learned potential PET-MAD, 64 runs (171 atoms): 4,347 to 7,940 s each on 4 vCPUs (AMD EPYC).", "r²SCAN relaxation, 126 runs (171 atoms): 133 to 1,594 s each on 16 vCPUs (AMD EPYC, Intel Xeon).", "HSE06 single point, 4 runs (171 atoms): 742 to 1,314 s each on 16 vCPUs (AMD EPYC)."]}